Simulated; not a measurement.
{"formula": "Ti5NbZn6", "space_group": "Immm", "property": "Bader charges", "method": {"name": "r²SCAN, with Bader's analysis of the density", "program": "our DFT code", "known_error": "In our tests on over 100 crystals, our DFT code's and VASP's mean charges of an element differed by 0.01 e in the median, and by about 0.3 e at most, in perchlorates, where our DFT code's match a calculation with all the electrons."}, "notes": ["Sites are numbered by element in the order of the structure's list, and are given only where an element's atoms differ by 0.05 e or more.", "A Bader charge is not an oxidation state: in a salt it's usually smaller, and in an alloy it also counts how the atoms share the space.", "Our own script averages the atoms' charges, and gives any maximum of the density on a bond between two like atoms of a non-metal or metalloid to those atoms.", "Electrons between the atoms, as in an electride, count as an atom's unless the density has a maximum there.", "The remaining notes are on the crystal's structure and ground state.", "r²SCAN can give a metal moments that are too large, or that the real one lacks, and can choose the wrong order."], "caution": "The crystal's structure or ground state is in some doubt; see the notes after the results.", "structure": {"cell": {"a": 3.976, "b": 7.776, "c": 11.947}, "sites": [["Ti", "2a", 0, 0, 0], ["Ti", "4i", 0, 0, 0.3343], ["Ti", "4j", 0.5, 0, 0.1679], ["Nb", "2d", 0.5, 0, 0.5], ["Zn", "4h", 0, 0.2524, 0.5], ["Zn", "8l", 0, 0.2486, 0.1677]], "relaxed_in": "r²SCAN", "starting_structure": "a calculated one from the Alexandria database"}, "values": {"mean_charges_e": {"Ti": 1.04, "Nb": 0.3, "Zn": -0.92}, "charges_of_unlike_sites_e": {"Ti1": 1.02, "Ti2": 1.08, "Ti3": 1.01, "Zn1": -0.86, "Zn2": -0.95}, "mean_basin_volumes_Å3": {"Ti": 12.0, "Nb": 17.6, "Zn": 17.9}}, "ground_state": {"method": "r²SCAN", "program": "our DFT code", "energy_above_hull_meV_per_atom": 14, "magnetic_order": "antiferromagnetic", "kind_of_order_is_decided_in_this_method": false}, "notes_on_the_results": {"notes": ["The remaining notes are on the crystal's structure and ground state.", "The magnetic order is undecided, since the lowest states are too close to rank with confidence."]}, "run_times": {"this_property": ["Our DFT code, r²SCAN single point with Bader charges (24 atoms, 320 k-points, spin-polarised): 2.3 min on 16 vCPUs (AMD EPYC)."]}}